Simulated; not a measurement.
{"formula": "BaSr2V2O8", "space_group": "R-3m", "property": "elastic stiffness", "method": {"name": "r²SCAN, from the stresses under strains of about 1% with the atoms relaxed, at 0 K", "program": "dft", "known_error": "In our tests of r²SCAN on semiconductors and insulators without moments, the bulk modulus was typically 6% from the measured one (167 crystals), and the shear modulus 4%, mostly too high (57)."}, "notes": ["The constants are the independent ones, in Voigt's notation, with x along a and y in the plane of a and b.", "The first three moduli are a polycrystal's, as Hill's means of Reuss's and Voigt's bounds, and they give the sound speeds and the Debye temperature. The hydrostatic bulk modulus is a single crystal's, in the limit of zero pressure. The minimum conductivity is Cahill's estimate of what vibrations alone would carry in the same solid fully disordered, at high temperature, and isn't the crystal's.", "An elastically stable crystal can still have unstable vibrations.", "The remaining notes are on the crystal's structure and ground state.", "In our tests on thirteen oxides of pentavalent V, the gap in r²SCAN was from 13% narrower than the measured one to 30% wider, and more often wider."], "values": {"bulk_modulus_GPa": 87.0, "shear_modulus_GPa": 39.7, "young_modulus_GPa": 103, "poisson_ratio": 0.3, "elastically_stable": true, "elastic_constants_GPa": {"C11": 125, "C12": 53.3, "C13": 62.8, "C33": 198, "C44": 39.2, "C14": -5.4}, "density_g_per_cm3": 4.77, "hydrostatic_bulk_modulus_GPa": 84.7, "bulk_modulus_bounds_GPa": [84.7, 89.4], "shear_modulus_bounds_GPa": [38.7, 40.7], "universal_anisotropy_index": 0.31, "bulk_over_shear_modulus": 2.19, "young_moduli_along_x_y_z_GPa": [92.6, 92.6, 154], "linear_compressibilities_along_x_y_z_per_TPa": [4.95, 4.95, 1.91], "longitudinal_sound_speed_km_per_s": 5.42, "transverse_sound_speed_km_per_s": 2.88, "mean_sound_speed_km_per_s": 3.22, "debye_temperature_K": 393, "minimum_lattice_thermal_conductivity_W_per_m_K": 1.0}, "structure": {"cell": {"a": 5.651, "c": 20.487}, "sites": [["Ba", "3a", 0, 0, 0], ["Sr", "6c", 0, 0, 0.2036], ["V", "6c", 0, 0, 0.4091], ["O", "6c", 0, 0, 0.3258], ["O", "18h", 0.164, 0.836, 0.562]], "relaxed_in": "r²SCAN", "starting_structure": "a calculated one, made by putting other elements into a structure from the Materials Project or the Crystallography Open Database and relaxing it with the learned potential PET-OMat"}, "ground_state": {"method": "r²SCAN", "program": "dft", "energy_above_hull_meV_per_atom": 0, "magnetic_order": "none"}, "run_times": {"this_property": ["r²SCAN relaxation in a fixed cell for the elastic constants, 4 runs (13 atoms, 108 k-points, 5 steps): 11 to 15 s each on 16 vCPUs (AMD EPYC), summing to 51 s.", "r²SCAN relaxation in a fixed cell for the elastic constants (13 atoms, 108 k-points, 5 steps): 15 s on 4 vCPUs (AMD EPYC).", "Together these used 15 vCPU-minutes."]}}